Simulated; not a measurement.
{"formula": "Sc3Au2Zn4", "space_group": "C2/m", "property": "optical response and colour of a metal", "method": {"name": "r²SCAN", "program": "dft", "known_error": "In our tests on 21 metals, its reflectance near 633 nm missed the measured one by 4 percentage points in the median, but by 19 to 28 in copper, TiN and AuAl₂, and in an earlier test by 38 in VN."}, "notes": ["The spectrum is that of independent particles, without local fields or spin–orbit coupling. The free electrons' damping isn't calculated, but taken as 0.1 eV. The transitions between bands are smeared by 0.1 eV, and their lifetimes, which would smooth peaks and dips, are left out.", "A reflectance is a flat surface's at normal incidence, and the colour is that of its mirror reflection in daylight. They and ε are means over polarisations. The film is free-standing and has that mean ε, and the sunlight is AM1.5G. The sphere is far smaller than the wavelength, and a value for a range is a mean over photon energy.", "r²SCAN puts the filled d bands of Au too high, so any transitions from them begin too low, in a true metal by some tenths of an eV.", "The lowest plasmon is taken as the first energy at which ε₁ rises through zero with an ε₂ under 2, or under 5 if that zero is sharp. The strongest peak of energy loss can lie far higher. Over 8 eV ε₁ often grazes zero, so the plasmon can be many eV wide, and another zero could have counted. Its energy hasn't been tested against measurement."], "values": {"unscreened_plasma_energy_of_free_electrons_eV": 4.41, "least_unscreened_plasma_energy_over_polarisations_eV": 3.6, "polarisation_of_plasmon_and_onset": "in the direction in which the crystal conducts best", "lowest_plasmon_eV": 12.41, "interband_onset_eV": null, "reflectance_percent": {"450 nm": 48, "550 nm": 49, "633 nm": 57, "650 nm": 58}, "permittivity_at_633_nm": {"ε1": -5.4, "ε2": 14}, "interband_ε2": {"0.5 eV": 64, "0.75 eV": 55, "1 eV": 34, "1.25 eV": 21, "1.5 eV": 17, "2 eV": 13, "3 eV": 8.6, "5 eV": 9.8}, "plasmonic_quality_−ε1/ε2_at_633_nm": 0.39, "colour_CIELAB": {"L*": 76, "a*": 4, "b*": 3, "C*": 5}, "sunlight_absorbed_by_an_opaque_piece_percent": 40, "daylight_through_a_10_nm_film_percent": 34, "width_of_hyperbolic_range_eV": 0.0, "absorption_of_a_small_sphere_in_water_um2_per_um3": {"400 to 700 nm": 22, "700 to 1350 nm": 6.1}, "mean_interband_ε2_from_800_to_2500_nm": 36}, "structure": {"cell": {"a": 9.893, "b": 4.408, "c": 8.239, "beta": 118.38}, "sites": [["Sc", "2a", 0, 0, 0], ["Sc", "4i", 0.3303, 0, 0.3376], ["Au", "4i", 0.3929, 0, 0.7276], ["Zn", "4i", 0.0544, 0, 0.3932], ["Zn", "4i", 0.2835, 0, 0.9568]], "relaxed_in": "r²SCAN", "starting_structure": "a calculated one from the Alexandria database"}, "ground_state": {"method": "r²SCAN", "program": "dft", "energy_above_hull_meV_per_atom": 2, "magnetic_order": "none"}, "notes_on_the_results": {"notes": ["The free electrons' plasma energy is 4.41 eV (5.4 at 47° from a, 4.0 along b and 3.6 at 18° from c). The plasmon is given for light polarised in the direction in which the crystal conducts best. That polarisation's ε₁ first rises through zero at 3.54 eV, but with an ε₂ of 7.3 that is too damped to count as a plasmon. The lowest zero that is sharp, or has little loss, is the plasmon at 12.41 eV.", "Up to 8 eV, the mean ε₂ of the transitions between bands has a local peak of 10 at 4.8 eV. For light polarised in the direction in which the crystal conducts best, the ε₂ of the transitions between bands is already over 1 at 0.3 eV, the lowest energy that is looked at, so no onset is given. A clear window, in which it stays under 1 just above the plasmon, is looked for only where the plasmon lies under 5 eV.", "At 633 nm, depending on the polarisation, the reflectance runs from 54 to 61%, a contrast of 7 points.", "Between 0.5 and 5 eV, a small sphere of it in water absorbs with its most prominent peak at 3.23 eV, where its cross-section for each volume is 38 μm² per μm³ and ε is −2.2 + 6.4i for the polarisation that absorbs most. By 5 eV that cross-section has risen further, to 53. The sphere's plasmon needs ε₁ near −3.5 and a small ε₂.", "From 2.25 eV to 3.54 eV, ε₁ is negative for one polarisation and positive for another, and that is the widest of several such stretches. But to count as hyperbolic it has to be larger in size than ε₂ in both, and no such range is 0.05 eV wide. Within that stretch it comes nearest at 3.30 eV, where ε is −1.4 + 6.4i at 53° from a and 1.9 + 8.1i along b."]}, "run_times": {"this_property": ["r²SCAN single point with independent-particle optics (9 atoms, 400 k-points, 200-point k-mesh for the optics, 123 bands, k·p interpolation between the k-points): 2.2 min on 4 vCPUs (AMD EPYC)."]}}